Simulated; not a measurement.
{"formula": "KTlBaF6", "space_group": "P-31c", "property": "spin–orbit splittings at the band edges", "method": {"name": "r²SCAN with spin–orbit coupling", "program": "dft", "known_error": "In our tests on 11 semiconductors with no atom heavier than tellurium, r²SCAN's split-off energies were typically 5% under the measured ones (in Carrier and Wei, arXiv:cond-mat/0403409), while its gaps are usually too narrow, and its spin splittings have had only one test against measurement (Sakano et al., arXiv:1205.3005)."}, "notes": ["The bands, and so the gap, were made self-consistent with spin–orbit coupling, with no atom moved.", "The crystal has an inversion, which with time reversal keeps every level twofold, so no band's spins are split.", "The remaining notes are on the crystal's structure and ground state.", "The gap of a halide in r²SCAN is typically 25 to 35% too narrow, by our tests."], "structure": {"cell": {"a": 6.308, "c": 10.481}, "sites": [["K", "2c", "1/3", "2/3", 0.25], ["Tl", "2d", "2/3", "1/3", 0.25], ["Ba", "2b", 0, 0, 0], ["F", "12i", 0.0533, 0.3704, 0.636]], "relaxed_in": "r²SCAN", "starting_structure": "a calculated one from the Alexandria database"}, "values": {"r²SCAN_gap_without_the_coupling_eV": 4.5, "r²SCAN_gap_with_the_coupling_eV": 4.45, "valence_top_at": "Γ", "conduction_bottom_at": "Γ", "valence_spin_splitting_meV": 0, "valence_spin_splitting_coefficient_α_eV_Å": 0, "conduction_spin_splitting_meV": 0, "conduction_spin_splitting_coefficient_α_eV_Å": 0}, "ground_state": {"method": "r²SCAN", "program": "dft", "energy_above_hull_meV_per_atom": 85, "magnetic_order": "none"}, "notes_on_the_results": {"notes": ["Without the coupling, neither edge is a threefold level that lies clear of the other bands, so no split-off energy is given."]}, "run_times": {"this_property": ["r²SCAN+SOC single point with band energies (18 atoms, 48 k-points, with a search for the band edges over many further k-points): 11 s on 16 vCPUs (Intel Xeon)."]}}